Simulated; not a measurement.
{"formula": "Ba2FeCmO6", "space_group": "Fm-3m", "property": "Bader charges", "method": {"name": "r²SCAN+U (U = 2.5 eV on Fe), with Bader's analysis of the density", "program": "our DFT code", "known_error": "In our tests on over 100 crystals, our DFT code's and VASP's mean charges of an element differed by 0.01 e in the median, and by about 0.3 e at most, in perchlorates, where our DFT code's match a calculation with all the electrons."}, "notes": ["A Bader charge is not an oxidation state: in a salt it's usually smaller, and in an alloy it also counts how the atoms share the space.", "Our own script averages the atoms' charges, and gives any maximum of the density on a bond between two like atoms of a non-metal or metalloid to those atoms.", "Electrons between the atoms, as in an electride, count as an atom's unless the density has a maximum there.", "The values leave out spin–orbit coupling.", "The remaining notes are on the crystal's structure and ground state.", "Nearly all the compounds of Cm from which the hull is built are copies of like elements' compounds, so a missing competing phase is likelier than usual.", "r²SCAN+U can choose the wrong magnetic order, or give one to a crystal that really has none."], "caution": "The crystal's structure or ground state is in some doubt; see the notes after the results.", "structure": {"cell": {"a": 8.319}, "sites": [["Ba", "8c", 0.25, 0.25, 0.25], ["Fe", "4a", 0, 0, 0], ["Cm", "4b", 0.5, 0.5, 0.5], ["O", "24e", 0.2375, 0, 0]], "relaxed_in": "r²SCAN+U (U = 2.5 eV on Fe)", "starting_structure": "a guess, made by putting other elements into another crystal's structure, with its cell estimated from like compounds, by learned potentials and a fit to DFT's volumes"}, "values": {"mean_charges_e": {"Ba": 1.58, "Fe": 1.96, "Cm": 2.22, "O": -1.22}, "mean_basin_volumes_Å3": {"Ba": 22.1, "Fe": 7.1, "Cm": 14.4, "O": 13.0}}, "ground_state": {"method": "r²SCAN+U", "program": "our DFT code", "energy_above_hull_meV_per_atom": 0, "magnetic_order": "ferromagnetic"}, "notes_on_the_results": {"notes": ["The remaining notes are on the crystal's structure and ground state.", "The crystal comes out as a metal with its U, which suits insulators: a U favours moments, and an order of charges or orbitals that would open a gap can be missed."]}, "run_times": {"this_property": ["Our DFT code, r²SCAN+U single point with Bader charges (10 atoms, 864 k-points, spin-polarised): 45 s on 4 vCPUs (Intel Xeon)."]}}